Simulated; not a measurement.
{"formula": "SrHCl", "space_group": "P4/nmm", "property": "infrared spectrum", "method": {"name": "r²SCAN, from the harmonic vibrations at Γ and the Born charges", "program": "dft", "known_error": "In our tests of r²SCAN on 200 measured infrared and Raman lines of 41 crystals, half of the frequencies were within 1.6% and nine in ten within 7%, soft ones worst, but no intensity was compared with a measurement."}, "notes": ["By symmetry, the optical modes are 2A1g + B1g + 3Eg, seen in Raman spectra alone; and 2A2u + 2Eu, seen in infrared spectra alone.", "Only a few kinds of bond are examined in naming a mode's motion, so it may also stretch others.", "The lines are at their harmonic, transverse frequencies. Stability away from Γ wasn't calculated. Intensities are areas, averaged over directions and for a mole of the formula as it's written. A relative one has the largest as 100, and is null where symmetry forbids the line. Brackets give the direction of the field that is absorbed. Only the main shares of the kinetic energy are given.", "The remaining notes are on the crystal's structure and ground state.", "The gap in r²SCAN is typically 20 to 30% too narrow, by our tests."], "structure": {"origin_choice": 2, "cell": {"a": 4.103, "c": 6.979}, "sites": [["Sr", "2c", 0.25, 0.25, 0.202], ["H", "2a", 0.75, 0.25, 0], ["Cl", "2c", 0.25, 0.25, 0.6489]], "relaxed_in": "r²SCAN", "starting_structure": "a measured one from the Crystallography Open Database"}, "values": {"infrared_active_lines": 4, "strongest_line_cm-1": 778, "its_intensity_km_per_mol": 1873, "total_intensity_km_per_mol": 2963, "highest_polar_longitudinal_frequency_cm-1": 1075, "lines": [{"frequency_cm-1": 101, "symmetry": "Eg", "relative_intensity": null, "raman_active": true, "kinetic_energy": "Sr 87%"}, {"frequency_cm-1": 137, "symmetry": "A2u (∥ c)", "relative_intensity": 6, "raman_active": false, "kinetic_energy": "Cl 71%, Sr 29%"}, {"frequency_cm-1": 137, "symmetry": "A1g", "relative_intensity": null, "raman_active": true, "kinetic_energy": "Sr 81%, Cl 19%"}, {"frequency_cm-1": 140, "symmetry": "Eu (⊥ c)", "relative_intensity": 9, "raman_active": false, "kinetic_energy": "Cl 71%, Sr 29%"}, {"frequency_cm-1": 169, "symmetry": "Eg", "relative_intensity": null, "raman_active": true, "kinetic_energy": "Cl 87%"}, {"frequency_cm-1": 188, "symmetry": "A1g", "relative_intensity": null, "raman_active": true, "kinetic_energy": "Cl 81%, Sr 19%"}, {"frequency_cm-1": 778, "symmetry": "Eu (⊥ c)", "relative_intensity": 100, "raman_active": false, "kinetic_energy": "H 99%", "motion": "stretches Sr–H"}, {"frequency_cm-1": 863, "symmetry": "B1g", "relative_intensity": null, "raman_active": true, "kinetic_energy": "H 100%", "motion": "stretches Sr–H"}, {"frequency_cm-1": 912, "symmetry": "Eg", "relative_intensity": null, "raman_active": true, "kinetic_energy": "H 100%", "motion": "stretches Sr–H"}, {"frequency_cm-1": 969, "symmetry": "A2u (∥ c)", "relative_intensity": 44, "raman_active": false, "kinetic_energy": "H 99%", "motion": "stretches Sr–H"}]}, "ground_state": {"method": "r²SCAN", "program": "dft", "energy_above_hull_meV_per_atom": 0, "magnetic_order": "none"}, "notes_on_the_results": {"notes": ["The Born charges, as means over directions and each element's atoms, are 2.25 for Sr, −0.96 for H and −1.30 for Cl."]}, "run_times": {"this_property": ["r²SCAN DFPT Γ-point phonons, permittivity and Born charges with their ground state (6 atoms, 72 k-points, further k-points of its own for the field's response): 29 s on 4 vCPUs (Intel Xeon)."]}}